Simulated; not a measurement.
{"formula": "Rb3TlCe2Se6", "space_group": "C2/m", "property": "band gap", "method": {"name": "HSE06, without phonons or spin–orbit coupling, but for the values that name the coupling", "program": "dft", "known_error": "In our three tests on gaps that end in an empty f level, HSE06 without spin–orbit coupling lay 0 to 1.1 eV above the measured optical gap."}, "notes": ["The change that spin–orbit coupling makes to the gap is from HSE06 made self-consistent with it.", "Coordinates of k are in the reciprocal axes of the conventional cell.", "The remaining notes are on the crystal's structure and ground state.", "r²SCAN leaves the 4f electron of trivalent Ce at the Fermi level, which can make an insulator a metal. A partly filled 4f shell has several states in r²SCAN, and a calculation can end in one that is up to 0.1 eV per atom above the lowest."], "caution": "The crystal's structure or ground state is in some doubt; see the notes after the results.", "values": {"band_gap_eV": 1.2, "gap_type": "direct", "valence_top_at": "zone-boundary point k = (0, 0, 0.5)", "conduction_bottom_at": "zone-boundary point k = (0, 0, 0.5)", "least_direct_gap_eV": 1.2, "band_gap_with_spin_orbit_eV": 1.06, "least_direct_gap_with_spin_orbit_eV": 1.06}, "structure": {"cell": {"a": 7.648, "b": 13.169, "c": 8.158, "beta": 107.95}, "sites": [["Rb", "2a", 0, 0, 0], ["Rb", "4g", 0, 0.3482, 0], ["Tl", "2d", 0, 0.5, 0.5], ["Ce", "4h", 0, 0.1683, 0.5], ["Se", "4i", 0.1985, 0, 0.6962], ["Se", "8j", 0.2465, 0.1847, 0.2959]], "relaxed_in": "r²SCAN+rVV10", "starting_structure": "a calculated one from the Alexandria database"}, "ground_state": {"method": "r²SCAN+rVV10", "program": "dft", "energy_above_hull_meV_per_atom": 27, "band_gap_eV": 0.57, "band_gap_with_spin_orbit_eV": 0.5, "magnetic_order": "none"}, "notes_on_the_results": {"notes": ["The coupling changes the ground state's gap by at most a third, and on average narrows its direct gaps by under a third of the least one, so the bands are taken not to be inverted by it.", "The remaining notes are on the crystal's structure and ground state.", "Its Ce comes out tetravalent, with no moment, which is doubtful in a compound without N, O, F or Cl: in our tests Ce was trivalent in all 30 such compounds that had a gap and a measured structure, though most of their formulas ask for that. So the real crystal, if it exists, may have moments on Ce, and then a narrower gap or none, whatever the method's usual error."]}, "run_times": {"this_property": ["HSE06 single point with band energies, 3 runs (12 atoms): from 91 s (12 k-points, bands at 3 k-points) to 3.0 min (36 k-points, bands at 3 k-points) on 16 vCPUs, summing to 6.1 min.", "HSE06+SOC single point with band energies (12 atoms, 3×3×3 k-mesh, bands at 1 k-point): 13 min on 16 vCPUs (Intel Xeon).", "Together these used 5.1 vCPU-hours."]}}